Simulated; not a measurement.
{"formula": "C6H15NO2", "space_group": "P-1", "property": "refractive index and optical absorption", "method": {"name": "r²SCAN+rVV10 by independent particles, moved to HSE06's gap, without excitons, local fields, phonons or spin–orbit coupling", "program": "dft", "known_error": "In our tests on three crystals of molecules or rare-gas atoms the refractive index was 6 to 9% too high, partly because their relaxed cells are denser than the measured ones."}, "notes": ["The onsets rest on HSE06's gap, which is too narrow in such crystals, and leave out excitons, which lower a real edge and so take back much of that error, or reverse it. In our two tests, that gap lay 0.3 and 0.4 eV above the measured edge of absorption.", "The remaining notes are on the crystal's structure and ground state.", "In a crystal of molecules, the gap in r²SCAN+rVV10 was typically 35 to 45% narrower than by G₀W₀ in our tests."], "values": {"refractive_index_at_long_wavelengths": 1.53, "electronic_permittivity": 2.34, "refractive_index_at_589_nm": 1.54, "refractive_index_at_589_nm_by_polarisation": {"at 36° from c": 1.5, "at 55° from b": 1.54, "at 28° from a": 1.58}, "birefringence_at_long_wavelengths": 0.081, "birefringence_at_589_nm": 0.086, "abbe_number": 69, "onset_of_direct_absorption_at_1_per_μm_eV": 6.98, "onset_above_band_gap_eV": 0.2, "onset_of_direct_absorption_at_10_per_μm_eV": 7.76, "direct_absorption_at_589_nm_per_μm": 0, "efficiency_of_an_ideal_solar_cell_0.5_μm_thick_by_direct_absorption_percent": 0.0}, "structure": {"cell": {"a": 6.425, "b": 6.79, "c": 9.285, "alpha": 106.2, "beta": 89.69, "gamma": 98.5}, "sites": [["C", "2i", 0.0144, 0.2499, 0.3593], ["C", "2i", 0.1823, 0.7155, 0.2294], ["C", "2i", 0.2116, 0.8434, 0.6936], ["C", "2i", 0.2321, 0.9233, 0.8641], ["C", "2i", 0.2911, 0.5681, 0.1106], ["C", "2i", 0.3619, 0.6883, 0.6334], ["H", "2i", 0.0291, 0.2969, 0.4819], ["H", "2i", 0.0591, 0.387, 0.3206], ["H", "2i", 0.1209, 0.1379, 0.3153], ["H", "2i", 0.1342, 0.044, 0.9065], ["H", "2i", 0.1687, 0.1359, 0.6742], ["H", "2i", 0.1894, 0.49, 0.0113], ["H", "2i", 0.1824, 0.7953, 0.9123], ["H", "2i", 0.2562, 0.9756, 0.5153], ["H", "2i", 0.4359, 0.6497, 0.0796], ["H", "2i", 0.3508, 0.6345, 0.511], ["H", "2i", 0.32, 0.5547, 0.6771], ["H", "2i", 0.4264, 0.0925, 0.6614], ["H", "2i", 0.3957, -0.0126, 0.9002], ["H", "2i", 0.3367, 0.4501, 0.1588], ["H", "2i", 0.4756, 0.2419, 0.3315], ["O", "2i", 0.0152, 0.3123, 0.7705], ["O", "2i", 0.3002, 0.858, 0.3258], ["N", "2i", 0.2694, 0.0265, 0.6321]], "relaxed_in": "r²SCAN+rVV10", "starting_structure": "a measured one from the Crystallography Open Database"}, "ground_state": {"method": "r²SCAN+rVV10", "program": "dft", "energy_above_hull_meV_per_atom": 46, "magnetic_order": "none"}, "notes_on_the_results": {"notes": ["Every transition is moved up by 1.30 eV, which makes the least direct gap 6.90 eV, as in HSE06. The band gap in HSE06 is 6.78 eV, and without phonons nothing is absorbed between the two.", "The transition across r²SCAN+rVV10's least direct gap, at Γ, is forbidden or nearly so: its Kane energy 2|p|²/m is under 0.01 eV. The first transition at that point whose mean Kane energy is 1 eV or more lies 1.03 eV higher.", "Some polarisation reaches 1 per μm at 6.95 eV, and at 7.33 eV all of them do, a spread of 0.38 eV. The first polarisation lies at 52° from b and the last at 33° from b, 85° apart.", "Up to 14 eV, the mean ε₂, smoothed by 0.1 eV, has peaks of 2.0 at 8.0 eV, 1.8 at 10.5 eV and 2.4 at 12.0 eV.", "The remaining notes are on the crystal's structure and ground state.", "Its volume ends 9% smaller than in the measured structure from which it began. The calculation leaves out thermal and zero-point expansion."]}, "run_times": {"this_property": ["HSE06 single point with band energies (48 atoms, 18 k-points, bands at 7 k-points): 18 s on 16 vCPUs (AMD EPYC).", "r²SCAN+rVV10 single point with independent-particle optics (48 atoms, 48 k-points, 165 bands, k·p interpolation between the k-points): 30 s on 16 vCPUs (AMD EPYC).", "r²SCAN+rVV10 single point with independent-particle optics (48 atoms, 48 k-points, 1 k-point for the optics, 77 empty bands): 22 s on 16 vCPUs (AMD EPYC).", "Together these used 19 vCPU-minutes."]}}